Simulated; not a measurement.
{"formula": "NbP", "space_group": "I4_1md", "property": "dilute substitutional solute", "of": {"solute": "Ag"}, "method": {"name": "r²SCAN supercell, relaxed in a fixed cell and corrected for its strain", "program": "dft", "known_error": "In pure non-magnetic metals, plain r²SCAN missed 22 measured heats of solution by 0.13 eV on average and up to 0.5, 32 changes of volume by 0.6 Å³ and up to 3.8, with transition metals' the worst, and 18 bindings with a vacancy by 0.07 eV and up to 0.2, and all three heats at saturation were 0.3 to 0.7 eV too high; no compound was checked."}, "notes": ["One atom of Ag took the place of one of Nb or P in a supercell of 48 atoms that repeats every 9.4 Å, and the atoms were relaxed in the fixed cell. Each of two unlike sites was calculated.", "No site between the atoms was calculated. Each relaxation kept its starting symmetry, so a lower form with less would have been missed. Zero-point motion and the entropy of vibrations are left out."], "caution": "Some of these results are doubtful; see the notes after them.", "values": {"replaces": "Nb", "heat_of_solution_from_its_element_eV": 2.38, "chemical_potential_of_the_replaced_atom_for_that_heat_from_its_element_eV": -2.11, "heat_of_solution_at_saturation_eV": 2.38, "change_of_volume_Å3_per_solute_atom": 4.5}, "structure": {"cell": {"a": 3.34, "c": 11.449}, "sites": [["Nb", "4a", 0, 0, 0], ["P", "4a", 0, 0, 0.4171]], "relaxed_in": "r²SCAN", "starting_structure": "a calculated one from the Materials Project"}, "ground_state": {"method": "r²SCAN", "program": "dft", "energy_above_hull_meV_per_atom": 0, "magnetic_order": "none"}, "notes_on_the_results": {"notes": ["Its heat of solution on Nb is 2.38 eV, counted from fcc Ag (space group Fm-3m). That is for the growth of the host that favours the solute most, with a chemical potential, counted from the element at 0 K, of −2.11 eV for Nb, in equilibrium with solid NbP₂ from the Materials Project. It would be 3.51 eV on P, in the growth that favours each. None of the compounds of Ag that were calculated would form first in that growth, so the heat at saturation is the same. The higher that is, the less dissolves.", "Relaxing moves the nearest atoms: 6 P by 0.09 Å outwards on average. By the cell's stress and the host's bulk modulus, each atom of Ag would swell the crystal by 4.5 Å³, or 28% of a mean atom's volume. For the fixed cell's strain, 0.01 eV has been taken off its energy there. The Ag has next to no moment.", "Only the neutral solute was calculated. The host's bands only touch or overlap slightly, so the real crystal may have a gap, and a charged solute may then cost less.", "The remaining notes are on the crystal's structure and ground state.", "The ground state's bands, in r²SCAN, touch or overlap only slightly, and that functional can close a real gap."]}, "run_times": {"this_property": ["Choice of a supercell: 3 s on 16 vCPUs (AMD EPYC).", "r²SCAN single point, 7 runs: from 11 s (4 atoms, 2,304 k-points) to 2.3 min (48 atoms, 192 k-points) on 16 vCPUs, summing to 6.3 min.", "r²SCAN relaxation in a fixed cell, 4 runs (48 atoms, 3×3×3 k-mesh): from 28 s (4 steps) to 38 s (5 steps) on 16 vCPUs (AMD EPYC), summing to 2.2 min.", "Together these used 2.3 vCPU-hours.", "Its runs, timed or not, include those on the perfect crystal, but not any shared ones behind its elements' energies and its competing phases."]}}